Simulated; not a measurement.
{"film": "CoSi2", "face": "CoSi₂(110)", "precursor": "Co2(CO)8", "co_reactants": ["SiHCl3", "H2"], "about": "A calculated cycle of thermal atomic layer deposition (ALD), in growth on one face of the film itself, so it says nothing of nucleation on another material. Its values are calculated, and use a measurement only where they say so. The precursor and the process may never have been tried, and volatility wasn't calculated. * marks an adsorbed species, (g) a gas and (s) a solid. Formulas show which atoms are joined, and no multiple bonds.", "caveat": "In rev-vdW-DF2's tests of this slab with Cl, CO and an adatom, a finer k-mesh than the energies' moved an energy of adsorption by up to 0.03 eV (1.8%), a wider cell (where the site was the same) by 0.02 eV (1.3%), and more held layers by 0.03 eV (1.8%), where the percentages are of those energies' mean size.", "series": ["Thermal ALD on CoSi₂(110) with SiHCl3 and then H2, in which the metal's precursor changes", "Thermal ALD on CoSi₂(110) from Co2(CO)8, in which the co-reactant changes", "Thermal ALD from Co2(CO)8 and SiHCl3 and then H2, in which the film or its face changes"], "conditions": "Co2(CO)8 at 10 Pa for 2 s, then SiHCl3 at 100 Pa for 10 s, then H2 at 100 Pa for 10 s, each followed by 5 s in vacuum. Single Co(CO)4 units are in equilibrium with larger molecules, which are taken to land as such units with no barrier.", "method": {"slab": "The slab was cut from the crystal at rev-vdW-DF2's lattice (a = 5.349 Å), and is 7.6 Å thick, with its lowest 60% of atoms held and Co and Si outermost. In rev-vdW-DF2 its surface energy is 16% above that of the lowest face that was tried, (111), at chemical potentials midway between those of the film's equilibria with its two neighbouring solids.", "dft": "Plane-wave PAW DFT in our DFT code. Each adsorbed fragment and each step was calculated alone on a slab about 11 to 14 Å wide. Learned potentials proposed poses and paths, and rev-vdW-DF2 gave the structures and the adsorbates' harmonic vibrations. r²SCAN+rVV10, optB88-vdW and RPBE are single points on those. optB88-vdW is close kin to rev-vdW-DF2, so their agreement shows little. RPBE has no dispersion, and can leave a molecule unbound on those structures, which acts as a false barrier to its landing, so its kinetics means little for bulky precursors.", "network": "The steps were listed by rule: the loss of each ligand, the scissions of small fragments, chosen transfers of H and of ligands, and the ways to volatile products. A step outside that list may be faster. A metal complex or silane that any of our cycles doses is taken only in the pose in which it lands, even where a step makes it on the face. Some have a form that is lower by 0.2 to about 2 eV, so such a step can be far too slow. No step here joins C* to C2*, which can matter. ", "rates": "Harmonic transition-state theory, on the adsorbates' own modes less a saddle's lowest, with those under 50 cm⁻¹ raised to that, and ideal gases with their full entropy. There's no tunnelling, and equivalent paths count once. Diffusion and a molecule's landing in its adsorbed state are assumed to have no barrier. An atom joins or leaves a solid, with no barrier, as a bare adatom. On a flat face a lone one usually lies well above the solid, so the last ligand may leave more easily at a real step or island. A metal atom can also do so with one of the face's O, as at a kink, and in a further run with one halogen. Either can give etching, which may or may not be real. Where DFT's layers of a compound film's own elements, or of Al or Zn, gather into islands, atoms also pass straight between those and the solids, which can speed etching as well as growth, though a step's values are a lone adatom's. Other atoms first have to leave theirs.", "simulation": "Our own mean-field rate equations, with 15 sites a nm² and nothing fitted to measurements, ran from the clean face for up to 100 cycles. Residues can go on building up for thousands, so even a growth that isn't marked as still changing may later fall, or stop. By-products never return, one with a metal, Si or B but no C or H leaves no faster than its vapour pressure in that functional allows (where it isn't also a reactant, and the calculated solids and 100 Pa of O2 can make it up; RPBE's is often many powers of ten above the others', and can give false etching), and the face keeps its structure. In a cycle, residues stay on top and block the face, and a solid that their chemical potentials favour is only noted. The precursor was also run by itself, on the steps that all its cycles on this face share, and once more with its metal's carbides, nitrides, oxides and phosphides free to grow and one atomic layer of the film within reach. Any carbon of its own can also become graphite, with no barrier, in a third such run, and in no other. In those three its own O, and its N except on a nitride, are crowded as its other fragments are. No other solid has a surface of its own, so the model can miss the growth of an oxide that ends a real window. The cycles ended sooner only where they repeated exactly, or were very slow to integrate. Any others are marked as still changing if their deposit varied by over 5% plus 0.005 atoms a nm² in the last 30, unless they swing. A swing's mean can depend on the time steps. The metal and each calculated compound of the film's two elements can grow, with no barrier to nucleation or to mixing, though a bare metal atom reaches a compound only through its pure solid, and one atomic layer of the earlier film can react in each cycle, or in the whole of a reactant's run by itself. Many windows rest on that depth. Si or B that nothing takes up stays adsorbed, so its dose limits itself by assumption. Bare foreign adatoms that are under 1e-20 a site name no solid, unless the face also holds islands of them, or bare carbon chains.", "crowding": "A fragment's binding weakens as in DFT's layers of it, or of one with the same two or more atoms other than H, and steeply beyond the densest, which a small cell can make too sharp for a large ligand. Any other, and NH3, is raised by the layer's spreading pressure times its van der Waals footprint, and if it's volatile by at most its binding. Any attraction in DFT's layers is left out, unless single atoms gather into islands. A gas with a calculated vapour pressure counts as volatile above 1e-4 Pa, a sharp switch that can itself start or stop the growth. Only this cycle's own layers lend their curves, so another cycle on this face may crowd the same fragment differently. A molecule that may lie on top of the layer takes almost no room, so one that evaporates slowly can pile up past a layer. A metal complex's saddle is raised as its reactants are, and any other by the mean of its two sides. There are no hydrogen bonds between unlike species, so NH3 and H2O are hindered too much. In 5678 of our rev-vdW-DF2 calculations of a fragment or a saddle in a layer of another, made after this rule was chosen, the mean rise was 0.52 eV, and 0.80 eV by this rule, whose mean error was 0.50 eV (77% of the rises' mean size). 40% of those layers were of O, CO, Cl or F, and 75% on pure metals. A full layer can jam, since a step's products need their whole size in it, which can give a false lack of growth. Growth can be very sensitive to those sizes: making one residue 7% smaller cut one cycle's a hundredfold, and giving fragments that differ only in H their own sizes, in place of one, moved some onsets by over 200 K, in several functionals alike. The model also assumes that H crowds only H, that bare metal atoms crowd only each other, that a co-reactant's own O, N, halogen, Si, B, Al or Zn species crowd only each other (but for O beside a halide or oxide precursor), and that all the rest crowd each other. In DFT's layers those groups do crowd each other. The assumption stands in for a real layer's defects and for reactions on top of it, so the groups' amounts can add up to more than a real face holds. One further run has a single group."}, "checks_against_measurements": ["This model missed our pass mark against published processes (70% of each outcome right, and temperatures within 50 K, better than guessing their median and 75% in order). So did an earlier version, whose cases guided its changes. It ran at its own doses, on flat faces, and is fitted to no case, but wasn't built blind to any. Growth counted, self-limited or not, at any temperature that the paper tried, unless one foreign solid stayed favoured. The figures are rev-vdW-DF2's. Its new cases are too few for a pass. Of 6 processes that grew the metal, it grew it in 3, but all of those are just old cases with one more dose. In 6 that grew an oxide or a nitride, it grew no metal, but nothing else either. For 7 precursors, its temperatures of decomposition were a mean 219 K from the published ones (42% of the absolute temperature; +162 K with its sign), or 120 K (23%; +40 K) if their carbon can become graphite, against 85 K for guessing their median. Many of the published ones are only upper bounds, and one is disputed. On the old cases, which are no test of the changes, it grew the metal in 19 of the 24 that did (RPBE in 4, and rev-vdW-DF2 in 2 if every adsorbate crowds every other), and wrongly in 3 of the 11 that didn't. It was off by 78 K (16%; +58 K) in 18 lowest reported temperatures of growth, against 47 K for guessing, and by 267 K (50%; +255 K) in 8 of decomposition, or 126 K (24%; +37 K) with graphite, against 86 K. Temperatures outside 50 to 650 °C count as those ends, and without graphite 9 of the 15 precursors didn't decompose below 650 °C. Most of the processes that grew the metal burn the ligands of Ru, Rh or Ir, and none confirms the model's growth from a chloride, or of a silicide or an aluminide.", "The model also missed our pass mark on published processes for Co, Cu, Ni, Pt, W and four nitrides, with no silicide or aluminide among them. They were listed beforehand, but the model was then changed after runs on closely related cycles, and a few weren't calculated. In rev-vdW-DF2 it grew the metal in 13 of 15 that did (7 if every adsorbate crowds every other, and 4 in RPBE), though two of those were only a Cu precursor's own decomposition. The count stayed at 13 until more of nitrogen's steps were added, which made it 14, but that came after these results had been seen, so the gain is no test. It grew the metal in just 2 of 12 more that had been set aside as poorer tests. It grew a conducting nitride in 2 of 10 that did, and only from 450 °C. Of 28 that gave an oxide, another nitride or nothing, it wrongly grew the conductor in 11 (4 with that crowding), and nothing in 14. With O₂ or O₃ as the only co-reactant, all 12 processes of Co, Cu, Ni and W really gave oxides, but it gave the metal in 7. It was off by a mean 122 K (23% of the absolute temperature; +89 K with its sign) in 11 lowest reported temperatures of growth, most of all on the nitrides, against 79 K for guessing their median. In 11 temperatures of decomposition, many only bounds and none on Cu or Ni, it was off by 264 K (51%; +264 K), or 135 K (26%; +84 K) with graphite, against 66 K. Those figures count as 650 °C the 2 that didn't grow below that, and the 7 that didn't decompose (1 with graphite).", "Against the tabulated enthalpies of 26 whole reactions of 12 precursors (halides, carbonyls and RuO₄), for each molecule of precursor, the mean absolute error was 1.57 eV (47% of the mean size) in rev-vdW-DF2, 1.59 (47%) in r²SCAN+rVV10, 1.94 (57%) in optB88-vdW and 1.76 (52%) in RPBE. Every one was too far uphill in every method, so the methods' spread doesn't show this error. VASP repeated three of them in all but RPBE, and was a further 0.05 to 0.36 eV uphill (2% to 13% of the error). In rev-vdW-DF2, 93 differences between them of over 0.3 eV (5.1 on average) were 15% off, and 95% had the right sign. So rev-vdW-DF2 missed our pass mark (0.5 eV and 15%). For 3 that burn two precursors' ligands, the mean absolute error was 5.53 eV (8.9% of the mean size) in rev-vdW-DF2, 4.46 (7.1%) in r²SCAN+rVV10, 5.67 (9.1%) in optB88-vdW and 4.88 (7.8%) in RPBE. So rev-vdW-DF2 missed our pass mark (the same).", "Against 15 barriers of small molecules on Ru, Rh, Ir and NiAl, derived from measurements (three are those of functionals that match molecular beams, one of them RPBE), the mean absolute error was 0.41 eV (46% of the mean size) in rev-vdW-DF2, 0.50 (55%) in r²SCAN+rVV10, 0.35 (39%) in optB88-vdW and 0.16 (18%) in RPBE. On average rev-vdW-DF2 put the 7 from the gas 0.56 eV (77%) too low, the 5 splittings on the surface 0.29 eV (31%) too low and the 3 recombinations 0.28 eV (22%) too high. In rev-vdW-DF2, 29 differences between them of over 0.2 eV (0.87 on average) were 58% off, and 86% had the right sign. So rev-vdW-DF2 missed our pass mark (0.2 eV and 25%, with differences under 50% off and 85% right in sign). RPBE met it. Trends between faces are barely tested. No measured case had a halogen, a precursor or a large ligand, or was on Mo or a silicide.", "Against 9 binding energies of H, O and small molecules on Ru, Rh and Ir, derived from measurements, the mean absolute error was 0.33 eV (29% of the mean size) in rev-vdW-DF2, 0.49 (43%) in r²SCAN+rVV10, 0.33 (29%) in optB88-vdW and 0.29 (25%) in RPBE. In rev-vdW-DF2, all of them were too strong. RPBE's error is mostly that of NH₃ and two alkanes, which it binds too weakly or not at all. In rev-vdW-DF2, 7 differences between them of over 0.2 eV (0.61 on average) were 25% off, and 100% had the right sign. So rev-vdW-DF2 missed our pass mark (0.2 eV and 25%, with differences under 50% off and 85% right in sign). Trends between faces are barely tested. No measured case had a halogen, a precursor or a large ligand, or was on Mo or a compound."], "this_network": {"fragments": 57, "steps": {"with a saddle": 80, "with no saddle on their lowest proposed path": 2, "dropped, since a fragment of theirs falls apart by itself": 2}, "layers": 16}, "how_steps_are_given": "Each functional's list is the reaction energy and the barrier (electronic, in eV), and log10 of the rate constant per second at 200, 300 and 400 °C. All are for the bare face, and count from reactants that lie apart, so crowding changes them. A rate is the constant times each reactant's coverage, and a landing's is for one site at its dose's pressure. The bonds and the prefactor are rev-vdW-DF2's, and the prefactor goes with the electronic barrier at 300 °C. The lists of fastest steps rank only scissions, chosen transfers and desorption, and not additions or most other reverse steps, which may be faster.", "cycle": {"simulation": "rev-vdW-DF2's at 225 °C", "outcome": "unlimited growth, off the film's composition, with solid C favoured", "its last cycle's balance for each Co atom, to two figures, without traces but with side reactions, which an endless supply of gas can make huge": "Co(CO)4(g) → 0.018 Co2Si(s) + 0.96 Co(s) + 4 CO(g) + 0.069 HCl(g)", "route": "One closed route along that cycle's net flows, for one unit of Co. Others run beside it, so its net reaction needn't be the balance. On balance this route takes up no SiHCl3 and H2.", "net": {"reaction": "Co(CO)4(g) → Co(s) + 4 CO(g)", "electronic energy, and free energy at 200, 300 and 400 °C with each gas at 1 bar, in eV": {"rev-vdW-DF2": [2.36, 0.28, -0.11, -0.5], "r²SCAN+rVV10": [2.46, 0.37, -0.02, -0.41], "optB88-vdW": [2.31, 0.22, -0.17, -0.56], "RPBE": [2.2, 0.11, -0.28, -0.67]}, "agreement": "The functionals agree on the sign at 300 °C, where they differ by up to 0.26 eV, or 179% of its mean size.", "by_other_methods": {"about": "Enthalpy at 298 K, partly from measurement. The gases and the solid's free atoms are in each method, in Gaussians, with rev-vdW-DF2's vibrations. The atoms condense by their elements' measured enthalpies of sublimation (CRC Handbook, 2000), and a compound forms from its elements in rev-vdW-DF2. It has no spin–orbit coupling, whose lowering of a heavy atom would put deposition further downhill. No rate or simulation uses it. Against the tabulated enthalpies of 12 reductions of gaseous halides and oxides by H₂, the mean absolute error was 0.46 eV (20% of the mean size) in ωB97M-V, 0.55 (23%) in ωB97M(2) and 0.35 (15%) in CCSD(T). So ωB97M-V missed our pass mark (0.5 eV and 15%). On the 26 reactions by which the slabs' methods were checked, the mean absolute error was 0.72 eV (21% of the mean size) in ωB97M-V, 0.85 (25%) in ωB97M(2) and 0.32 (9.4%) in CCSD(T). On the 3 that burn ligands, the mean absolute error was 1.68 eV (2.7% of the mean size) in ωB97M-V, 1.68 (2.7%) in ωB97M(2) and 0.32 (2.1%) in CCSD(T) (on the 1 that gave a value). No scored case had Rh or Ir. The double hybrid ωB97M(2) can break down on Ni and Co complexes: it gives 4.0 eV for Ni(CO)4 → Ni + 4 CO, over twice CCSD(T)'s 1.9. No scored case had Co.", "enthalpy_at_25_°C_eV": {"ωB97M-V": 0.01, "ωB97M(2)": 2.95}}}, "doses": [{"dose": "Co2(CO)8", "sum": "Co(CO)4(g) → Co(s) + 4 CO(g)", "steps": [{"step": "Co(CO)4(g) → Co(CO)4*", "rev-vdW-DF2": [-1.82, 0.0, 2.8, 3.7, 3.7], "r²SCAN+rVV10": [-2.02, 0.0, 3.7, 3.7, 3.7], "optB88-vdW": [-1.77, 0.0, 3.1, 3.7, 3.7], "RPBE": [-0.4, 0.0, 1.3, 0.7, 0.4]}, {"step": "Co(CO)4* → Co(CO)3* + CO*", "rev-vdW-DF2": [-2.02, 0.0, 13.0, 13.1, 13.1], "r²SCAN+rVV10": [-2.07, 0.0, 13.0, 13.1, 13.1], "optB88-vdW": [-2.01, 0.0, 13.0, 13.1, 13.1], "RPBE": [-2.28, 0.0, 13.0, 13.1, 13.1], "bonds_at_the_saddle": "Co–C 3.75 Å", "log10_prefactor": 13.1}, {"step": "Co(CO)3* → Co(CO)2* + CO*", "rev-vdW-DF2": [-0.3, 0.31, 9.8, 10.4, 10.8], "r²SCAN+rVV10": [-0.3, 0.44, 8.4, 9.2, 9.7], "optB88-vdW": [-0.36, 0.28, 10.1, 10.6, 10.9], "RPBE": [-0.39, 0.3, 9.9, 10.4, 10.8], "bonds_at_the_saddle": "Co–C 2.16 Å", "log10_prefactor": 13.1}, {"step": "Co(CO)2* → Co(CO)* + CO*", "note": "Its lowest proposed path had no saddle. Any further barrier is the height of a pose on that path over the lowest one.", "rev-vdW-DF2": [-1.37, 0.12, 12.2, 12.5, 12.7], "r²SCAN+rVV10": [-1.51, 0.19, 11.4, 11.8, 12.1], "optB88-vdW": [-1.23, 0.22, 11.1, 11.6, 11.9], "RPBE": [-1.32, 0.22, 11.1, 11.6, 12.0], "log10_prefactor": 13.5}, {"step": "Co(CO)* → Co* + CO*", "rev-vdW-DF2": [-0.18, 0.56, 6.8, 7.8, 8.5], "r²SCAN+rVV10": [-0.1, 0.66, 5.8, 7.0, 7.8], "optB88-vdW": [-0.23, 0.59, 6.5, 7.6, 8.3], "RPBE": [-0.23, 0.62, 6.2, 7.3, 8.1], "bonds_at_the_saddle": "Co–C 2.11 Å", "log10_prefactor": 12.7}, {"step": "CO* → CO(g)", "times": "4", "rev-vdW-DF2": [1.72, 1.72, -1.8, 1.2, 3.3], "r²SCAN+rVV10": [1.85, 1.85, -3.2, 0.1, 2.4], "optB88-vdW": [1.71, 1.71, -1.7, 1.3, 3.4], "RPBE": [1.39, 1.39, 1.7, 4.1, 5.8], "log10_prefactor": 16.3}, {"step": "Co* → Co(s)", "reaction_energy_eV": {"rev-vdW-DF2": 1.18, "r²SCAN+rVV10": 1.08, "optB88-vdW": 1.07, "RPBE": 1.26}}]}]}, "competing_reactions": {"fastest_steps_of_each_reactant_and_ligand": {"Co(CO)4*": [{"step": "Co(CO)4* → Co(CO)3* + CO*", "values": "as above"}, {"step": "Co(CO)4* → Co(CO)4(g)", "rev-vdW-DF2": [1.82, 1.82, 0.3, 3.6, 5.8], "r²SCAN+rVV10": [2.02, 2.02, -1.8, 1.8, 4.3], "optB88-vdW": [1.77, 1.77, 0.9, 4.0, 6.2], "RPBE": [0.4, 0.4, 13.0, 13.1, 13.1], "log10_prefactor": 19.6}], "SiHCl3*": [{"step": "SiHCl3* → SiCl3* + H*", "note": "Its lowest proposed path had no saddle. Any further barrier is the height of a pose on that path over the lowest one.", "rev-vdW-DF2": [-0.87, 0.0, 13.0, 13.1, 13.1], "r²SCAN+rVV10": [-1.07, 0.0, 13.0, 13.1, 13.1], "optB88-vdW": [-0.74, 0.0, 13.0, 13.1, 13.1], "RPBE": [-0.56, 0.0, 13.0, 13.1, 13.1], "log10_prefactor": 13.1}, {"step": "SiHCl3* → SiHCl3(g)", "rev-vdW-DF2": [0.43, 0.43, 12.1, 12.7, 13.1], "r²SCAN+rVV10": [0.48, 0.48, 11.6, 12.3, 12.8], "optB88-vdW": [0.53, 0.53, 11.1, 11.9, 12.4], "RPBE": [-0.24, 0.0, 13.0, 13.1, 13.1], "log10_prefactor": 16.5}, {"step": "SiHCl3* → SiHCl2* + Cl*", "rev-vdW-DF2": [-0.89, 0.37, 8.5, 9.1, 9.5], "r²SCAN+rVV10": [-1.13, 0.3, 9.2, 9.7, 10.1], "optB88-vdW": [-0.76, 0.46, 7.5, 8.3, 8.8], "RPBE": [-0.6, 0.67, 5.2, 6.4, 7.2], "bonds_at_the_saddle": "Si–Cl 2.15 Å", "log10_prefactor": 12.3}], "H2*": [{"step": "H2* → 2 H*", "rev-vdW-DF2": [-0.13, 0.21, 12.0, 12.3, 12.5], "r²SCAN+rVV10": [-0.29, 0.2, 12.2, 12.5, 12.7], "optB88-vdW": [-0.09, 0.25, 11.7, 12.0, 12.3], "RPBE": [-0.07, 0.24, 11.8, 12.1, 12.3], "bonds_at_the_saddle": "H–H 1.38 Å", "log10_prefactor": 14.2}, {"step": "H2* → H2(g)", "rev-vdW-DF2": [0.39, 0.39, 11.3, 11.8, 12.2], "r²SCAN+rVV10": [0.52, 0.52, 9.9, 10.7, 11.2], "optB88-vdW": [0.36, 0.36, 11.6, 12.1, 12.4], "RPBE": [0.22, 0.22, 13.0, 13.1, 13.1], "log10_prefactor": 15.3}], "CO*": [{"step": "CO* → CO(g)", "values": "as above"}, {"step": "CO* → C* + O*", "rev-vdW-DF2": [-0.12, 2.06, -9.5, -5.8, -3.2], "r²SCAN+rVV10": [-0.36, 2.14, -10.3, -6.5, -3.8], "optB88-vdW": [-0.15, 2.07, -9.5, -5.8, -3.2], "RPBE": [0.16, 2.39, -13.0, -8.6, -5.6], "bonds_at_the_saddle": "C–O 1.78 Å", "log10_prefactor": 12.4}]}, "the_precursor_alone": {"about": "One dose and purge of the precursor on the clean face at 400 °C, in rev-vdW-DF2's simulation.", "gases_given_off_less_taken_up_per_nm2": {"CO(g)": 320, "Co(CO)4(g)": -82}, "left_on_each_nm2": {"Co(CO)*": 5.5, "Co*": 5.0}, "one_of_its_routes": "Co(CO)4(g) → Co(s) + 4 CO(g)", "steps": [{"step": "Co(CO)4(g) → Co(CO)4*", "values": "as above"}, {"step": "Co(CO)4* → Co(CO)3* + CO*", "values": "as above"}, {"step": "Co(CO)3* → Co(CO)2* + CO*", "values": "as above"}, {"step": "Co(CO)2* → Co(CO)* + CO*", "values": "as above"}, {"step": "Co(CO)* → Co* + CO*", "values": "as above"}, {"step": "CO* → CO(g)", "times": "4", "values": "as above"}, {"step": "Co* → Co(s)", "values": "as above"}]}, "by_thermodynamics": {"about": "Each reactant's most favourable overall reaction by itself or with the film, whatever its rate, among the calculated solids and this network's gases, by rev-vdW-DF2's free energy at 300 °C.", "Co2(CO)8": {"reaction": "7 CoSi2(s) + Co(CO)4(g) → 8 CoSi(s) + 2 SiO2(s) + 4 SiC(s)", "electronic energy, and free energy at 200, 300 and 400 °C with each gas at 1 bar, in eV": {"rev-vdW-DF2": [-14.39, -12.35, -11.95, -11.54], "r²SCAN+rVV10": [-15.42, -13.38, -12.98, -12.57], "optB88-vdW": [-14.68, -12.64, -12.24, -11.83], "RPBE": [-11.24, -9.2, -8.8, -8.38]}, "agreement": "The functionals agree on the sign at 300 °C, where they differ by up to 4.18 eV, or 36% of its mean size."}, "SiHCl3": {"reaction": "SiHCl3(g) → 1/4 Si(s) + 3/4 SiCl4(g) + 1/2 H2(g)", "electronic energy, and free energy at 200, 300 and 400 °C with each gas at 1 bar, in eV": {"rev-vdW-DF2": [-0.01, -0.08, -0.09, -0.1], "r²SCAN+rVV10": [0.0, -0.07, -0.08, -0.09], "optB88-vdW": [0.0, -0.06, -0.07, -0.09], "RPBE": [0.08, 0.01, 0.0, -0.01]}, "agreement": "The functionals disagree on the sign at 300 °C, where they differ by up to 0.09 eV."}, "H2": "none"}, "decomposition_in_the_gas": {"method": "Single points in Gaussian bases in our DFT code, on PBE0-D3(BJ) structures, for the single steps that a search with the learned potential OrbMol-v2 found likeliest. Saddles have transition-state theory's rates, and bonds that break without one a ceiling, from rejoining at every collision. The rates are for 10 Pa of the vapour in 100 Pa of N2, and are forward ones alone, so less is lost where the products rejoin. Surfaces, chains and routes of several steps aren't counted, and can be far faster. Against 5 measured rates of silanes' and aluminium alkyls' eliminations at high pressure, the rates were off by a mean factor of 18.1 in ωB97M-V, 19.8 in PBE0-D3(BJ) and 86.0 in r²SCAN-D4. As free-energy barriers, in ωB97M-V, 8 differences between them of over 0.2 eV (0.68 on average) were 29% off, and 100% had the right sign. So ωB97M-V missed our pass mark (tenfold, with differences under 50% off and 85% right in sign). No transition metal's rate was checked, nor the slowing at low pressure. These rates aren't in the simulation.", "Co2(CO)8": {"fastest_at_400_°C": "Co(CO)4 → Co(CO)3 + CO", "doubts": ["Some of these results are doubtful; see the notes after them."], "log10 of a ceiling on the calculated channels' forward rate per second at 200, 300 and 400 °C": {"ωB97M-V": [3.9, 5.0, 5.7], "PBE0-D3(BJ)": [2.6, 4.2, 5.1], "r²SCAN-D4": [4.0, 2.8, 4.0], "ωB97M(2)": [-4.2, -0.1, 2.8], "CCSD(T)": [4.8, 3.4, 4.5]}, "note": "The rate also counts the bridged molecule's own channels, which fade as it splits, so it can fall with temperature.", "notes_on_the_results": {"doubts": ["ωB97M-V's energy of Co(CO)4 → Co(CO)3 + CO is 36 kJ/mol below CCSD(T)'s 147 (both electronic), so the main value is unsure.", "The energy of Co(CO)4 → Co(CO)3 + CO by ωB97M(2) lies 40 kJ/mol outside the other functionals' 111 to 160 (all electronic). Either side may be wrong."]}}, "SiHCl3": {"fastest_at_400_°C": "SiHCl3 → SiCl2 + HCl", "log10 of the calculated channels' forward rate per second at 200, 300 and 400 °C": {"ωB97M-V": [-18.0, -12.5, -8.6], "PBE0-D3(BJ)": [-16.2, -11.0, -7.4], "r²SCAN-D4": [-15.6, -10.5, -7.0], "ωB97M(2)": [-18.8, -13.1, -9.2], "CCSD(T)": [-18.4, -12.8, -8.9]}}, "H2": {"fastest_at_400_°C": "H2 → 2 H", "log10 of a ceiling on the calculated channels' forward rate per second at 200, 300 and 400 °C": {"ωB97M-V": [-39.8, -31.6, -25.8], "PBE0-D3(BJ)": [-38.0, -30.1, -24.5], "r²SCAN-D4": [-39.4, -31.3, -25.6], "ωB97M(2)": [-39.8, -31.6, -25.8], "CCSD(T)": [-40.2, -31.9, -26.1]}}}}, "simulated_growth": {"about": "Simulated every 25 °C. Growth is the metal's atoms a nm² in the last cycle, and counts from 0.15. It's unlimited, as in chemical vapour deposition, if it's over 30 or if a dose of the precursor by itself still deposits over a quarter as much after 200 to 1,900 s of it, on the shared steps, which lack any traps or routes that this cycle's add. That deposit may then still be changing, by tenfold or more. What one reactant deposits otherwise is named at about that share, and etching is a net loss of the metal. Such rates assume an endless supply of gas. Self-limited growth needn't be saturated, since the cycle may clear the residues that stop a reactant by itself. A window is where growth is self-limited, the metal's share of the deposit is within 9 at.% of the film's, the precursor doesn't go on depositing with its residues, and no foreign solid is named. One is named only if it's favoured at the end of every dose (in unlimited growth, of the precursor's), among the elements and the incomplete set of compounds, nearly all binary, that were calculated. The face also has to hold over one atom a nm² of each of its foreign elements, even if only in whole ligands, so a solid may be favoured within a window too. Of several, the one that gains most for each of its atoms is named, though another may be more stable. All four functionals put every checked deposition from a halide, a carbonyl or RuO4 too far uphill, by about half of its enthalpy's mean size, so a lack of growth, or etching, may be false even where they agree.", "doubt": "Any metal from the precursor by itself grows at this compound face's rates, though it would soon cover the face, so such growth may be false. The precursor's carbon has no sink in the model's main runs, so any that stays shuts the face, and limits the growth by assumption. A lack of deposition by the precursor alone, or a window's upper end, is therefore no sign that it's stable. In the other limit, if its carbon can also become graphite with no barrier, which may be too easy, the precursor alone first goes on depositing at 225 °C in rev-vdW-DF2. Only bare C atoms and chains become graphite, so any other fragments can jam the face, and delay that by over 100 K.", "rev-vdW-DF2": {"outcomes": {"50 °C": "no growth of CoSi2, with solid SiO2 favoured", "75 to 200 °C": "no growth of CoSi2", "225 to 650 °C": "unlimited growth, off the film's composition, with solid C favoured"}, "°C": [100, 150, 200, 250, 300, 350, 400], "Co in a cycle": [0.0062, 0.031, 0.13, 1.2, 5.4, 19, 58], "Si in a cycle": [0.0062, 0.019, 0.0062, 0.0091, 0.012, 0.017, 0.04], "Co from the precursor alone, with no sink for its carbon": [0, 0.03, 0.13, 1.2, 5.4, 19, 58], "Co from the precursor alone, if its residues can form solids, and its carbon graphite, with no barrier": [0, 0.03, 0.13, 1.2, 5.4, 19, 58], "still_changing_in_the_last_cycle": "50 to 75 and 175 °C", "earlier_cycles_that_did_grow_where_the_last_doesn't,_if_ten_or_more": {"100 °C": 10, "200 °C": 19}, "C left in broken ligands by its first dose": [0, 0, 0, 0, 0, 0, 0], "at_200_°C_where_the_cycles_give_no_growth": {"left_on_each_nm2": {"Co(CO)*": 5.6, "Co*": 5.0, "CoCl*": 5.0}, "most_limiting_step": "CO* → CO(g), in the dose and purge of Co2(CO)8. Its barrier on the bare face is 1.72 eV. Made ten times faster both ways, it raises the growth a few cycles later from 0.13 to 0.29, the most of 10 tried that pile up no residue. Over the last 20 of 200 more cycles the mean growth is 0.29 with that haste, and 0.13 without."}}, "r²SCAN+rVV10": {"outcomes": {"50 to 75 °C": "no growth of CoSi2, with solid SiO2 favoured", "100 to 150 °C": "no growth of CoSi2", "175 to 200 °C": "unlimited growth, off the film's composition", "225 to 650 °C": "unlimited growth, off the film's composition, with solid C favoured"}, "°C": [100, 150, 200, 250, 300, 350, 400], "Co in a cycle": [0, 0.12, 0.82, 2.6, 7.7, 23, 67], "Si in a cycle": [0, 0.011, 0.071, 0.15, 0.26, 0.77, 3.1], "Co from the precursor alone, with no sink for its carbon": [0.0096, 0.12, 0.82, 2.6, 7.8, 24, 71], "Co from the precursor alone, if its residues can form solids, and its carbon graphite, with no barrier": [0.0096, 0.12, 0.82, 2.6, 7.8, 24, 71], "still_changing_in_the_last_cycle": "75 °C", "earlier_cycles_that_did_grow_where_the_last_doesn't,_if_ten_or_more": {"150 °C": 44}, "C left in broken ligands by its first dose": [0, 0, 0, 0, 0, 0, 0], "at_150_°C_where_the_cycles_give_no_growth": {"left_on_each_nm2": {"Co(CO)*": 5.6, "Co*": 5.0, "CoCl*": 4.9, "Cl*": 0.12}, "most_limiting_step": "Co(CO)4(g) → Co(CO)4*, in the dose and purge of Co2(CO)8. Its barrier on the bare face is 0.00 eV. Made ten times faster both ways, it raises the growth a few cycles later from 0.12 to 0.25, the most of 13 tried that pile up no residue. Over the last 20 of 200 more cycles the mean growth is 0.24 with that haste, and 0.12 without."}}, "optB88-vdW": {"outcomes": {"50 °C": "no growth of CoSi2, with solid SiO2 favoured", "75 to 125 °C": "no growth of CoSi2", "150 °C": "self-limited growth, off the film's composition", "175 to 650 °C": "unlimited growth, off the film's composition, with solid C favoured"}, "°C": [100, 150, 200, 250, 300, 350, 400], "Co in a cycle": [0.029, 0.22, 0.67, 5.1, 21, 75, 240], "Si in a cycle": [0.029, 0.12, 0.014, 0.018, 0.022, 0.037, 0.032], "Co from the precursor alone, with no sink for its carbon": [0.0088, 0.044, 0.67, 5.1, 21, 75, 240], "Co from the precursor alone, if its residues can form solids, and its carbon graphite, with no barrier": [0.0088, 0.044, 0.67, 5.1, 21, 75, 240], "still_changing_in_the_last_cycle": "50 °C", "C left in broken ligands by its first dose": [0, 0, 0, 0, 0, 0, 0], "at_125_°C_where_the_cycles_give_no_growth": {"left_on_each_nm2": {"Co(CO)*": 5.6, "Co*": 5.0, "CoCl*": 4.8, "Cl*": 0.26}, "most_limiting_step": "None was confirmed. Making CO* → CO(g) ten times faster both ways raises the growth a few cycles later from 0.085 to 0.13, the most of 15 tried that pile up no residue, but that gain fades. Over the last 20 of 200 more cycles the mean growth is 0.12 with that haste, and 0.085 without. No other step was followed so long."}}, "RPBE": {"outcomes": {"50 to 325 °C": "no growth of CoSi2", "350 °C": "unlimited growth, off the film's composition, with solid C favoured", "375 to 550 °C": "unlimited growth, off the film's composition", "575 °C": "etching", "600 to 650 °C": "etching; a dose converts or removes nearly all of the main solid within reach, so the amounts may depend on that assumed depth"}, "°C": [100, 150, 200, 250, 300, 350, 400], "Co in a cycle": [0.0094, 0.037, 0.025, 0.033, 0.047, 0.26, 0.92], "Si in a cycle": [0.0094, 0.037, 0, 0, 0, 0, 0.025], "Co from the precursor alone, with no sink for its carbon": [0.015, 0.019, 0.024, 0.03, 0.042, 0.12, 0.61], "Co from the precursor alone, if its residues can form solids, and its carbon graphite, with no barrier": [0.015, 0.019, 0.024, 0.03, 0.042, 0.12, 0.61], "still_changing_in_the_last_cycle": "75 and 300 °C", "earlier_cycles_that_did_grow_where_the_last_doesn't,_if_ten_or_more": {"100 °C": 22, "325 °C": 23}, "C left in broken ligands by its first dose": [0, 0, 0, 0, 0, 0, 0], "at_325_°C_where_the_cycles_give_no_growth": {"left_on_each_nm2": {"Co(CO)*": 5.4, "Co*": 5.0, "CoCl*": 5.0}, "most_limiting_step": "CO* → CO(g), in the dose and purge of Co2(CO)8. Its barrier on the bare face is 1.39 eV. Made ten times faster both ways, it raises the growth a few cycles later from 0.09 to 0.38, the most of 12 tried that pile up no residue. Over the last 20 of 200 more cycles the mean growth is 0.38 with that haste, and 0.09 without."}}, "rev-vdW-DF2, if every adsorbate crowds every other": {"50 °C": "no growth of CoSi2, with solid SiO2 favoured", "75 to 175 °C": "no growth of CoSi2", "200 to 650 °C": "unlimited growth, off the film's composition"}, "rev-vdW-DF2, if a metal atom can join or leave the film with one halogen, as at a kink": {"50 °C": "no growth of CoSi2, with solid SiO2 favoured", "75 to 200 °C": "no growth of CoSi2", "225 to 650 °C": "unlimited growth, off the film's composition, with solid C favoured"}}, "one_simulated_cycle": {"about": "Cycle 100 of rev-vdW-DF2's simulation at 225 °C, on each nm². Only the largest amounts are given.", "doses": [{"dose": "Co2(CO)8", "gases_given_off_less_taken_up": {"CO(g)": 1.7, "Co(CO)4(g)": -0.42}, "left_after_its_purge": {"Co(CO)*": 5.6, "Co*": 5.0, "CoCl*": 5.0}, "change_in_solids": {"Co(s)": 0.42}}, {"dose": "SiHCl3", "gases_given_off_less_taken_up": {"SiHCl3(g)": -0.014, "H2(g)": 0.0068, "SiCl2(g)": 0.006}, "left_after_its_purge": {"Co(CO)*": 5.6, "Co*": 5.0, "CoCl*": 5.0}, "change_in_solids": {}}, {"dose": "H2", "gases_given_off_less_taken_up": {"HCl(g)": 0.029, "H2(g)": -0.014}, "left_after_its_purge": {"Co(CO)*": 5.6, "Co*": 5.0, "CoCl*": 5.0}, "change_in_solids": {}}]}, "simulated_window_up_to_400_°C": {"rev-vdW-DF2": "none", "r²SCAN+rVV10": "none", "optB88-vdW": "none", "RPBE": "none", "agreement": "No functional has one.", "rev-vdW-DF2, if every adsorbate crowds every other": "none", "rev-vdW-DF2, if a metal atom can join or leave the film with one halogen, as at a kink": "none", "self-limited growth, without the window's other conditions": {"rev-vdW-DF2": "none", "r²SCAN+rVV10": "none", "optB88-vdW": "150 °C", "RPBE": "none"}}}